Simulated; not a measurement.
{"material": "perovskite KTaO₃ with 6 Nb for Ta in 8 formula units, with its cations in a quasi-random order, stress-free", "wanted": "its permittivity, soft modes and gap, as a capacitor's dielectric", "series": ["perovskite KTaO₃ with n times 1 Nb for Ta, with its cations in a quasi-random order, stress-free: the share changes"], "method": "Plane-wave PAW DFT in VASP 6.6.1 (a patched build, r10), at 0 K and without spin, in a neutral periodic cell, K₈Ta₂Nb₆O₂₄. It has a cutoff of 600 eV, mostly the GW potentials, a correction for Pulay stress, and 8 k-points, moved a quarter of a step off Γ. Its cations' order is the one in that cell whose pair correlations are nearest to a random alloy's. The learned potential PET-MAD searched for distortions from 34 shaken starts, and PBEsol relaxed its lowest 3 minima and went on from the lowest. As the cell repeats, its remaining Ta atoms form endless rows of sites under 4 Å apart. Each functional relaxed the atoms and the lattice itself, and went on downhill wherever a vibration at Γ was unstable, alone or with a strain, whose stiffness was taken from the learned potential. So only distortions with this cell's period were tried. Force constants are by central differences: along all 117 directions in PBEsol, and along the soft and polar ones (20 in r²SCAN+rVV10 and 21 in the LDA) in the others, with PBEsol's between the rest. Optical permittivities and Born charges are by perturbation theory, which VASP doesn't have for meta-GGAs. So each permittivity that is labelled r²SCAN+rVV10 has that functional's structure and forces, but PBEsol's optical part and Born charges on that structure. For fields of 1 MV/cm, the atoms are relaxed at fixed strain under the field's forces on their zero-field Born charges, with the symmetry that the field leaves. Gaps are on a finer mesh through Γ. A hybrid's is for the r²SCAN+rVV10 structure, as PBEsol's gap there plus the hybrid's change from it on a coarse mesh. The dielectric-dependent hybrid is PBE0 with its share of exact exchange set to 1 over PBEsol's mean optical permittivity there.", "definitions": "Permittivities are relative and at fixed strain, for one domain with classical ions at 0 K, and have no part from moving walls, hopping defects or carriers. a, b and c are the conventional axes of the ideal perovskite structure, as this cell deforms them. Where it shears them, values along a, b and c are along the three perpendicular directions that lie nearest to them. A mean is a third of the trace. A numerical range is for every force constant being 0.1 eV/Å² stiffer or softer, and a permittivity is given as over a value where a direction that carries a dipole is too flat to resolve. The permittivity between two fields is the change in electric displacement over the change in field, each applied to the relaxed cell. An axis's soft mode is the lowest transverse vibration that gives at least a tenth of the ions' permittivity along it, or else the one that gives most. Where several give about a tenth, a slight change in the forces can change which that is. A negative frequency is an imaginary one. A polar distortion is one that allows a polarisation which the ions on their ideal sites wouldn't, and may be only a dopant's off-centring. Shifts are from the nearest ideal sites, less the anions' mean shift. Their polarisation has no part from the electrons, and includes that of the atoms that move around a dopant or vacancy, which isn't ferroelectricity. Space groups hold within 0.012 Å, and coordinations are Hoppe's effective ones. A cell's framework is the bonds of the cations on Ta's sites, up to 1.3 times each one's mean length. The cell counts as its phase while it keeps most of the ideal framework's bonds, gains few others, and keeps roughly its shape, so it may be tilted, distorted, or rebuilt around a dopant.", "known_errors": ["Against measurements, where the first method is judged by marks that were set beforehand. In these checks alone, a cell with any polar distortion counts as having a 1/ε of 0, since none of the measured crystals is ferroelectric.", "1/ε of titanates and KTaO₃ at room temperature, in r²SCAN+rVV10, PBEsol and the LDA: 5 values are off by a mean 46%, 61% and 32%, or with signs −43%, −61% and −12% (mark 20%). That misses. Scored again afterwards, with each polar cell's own permittivity: 5 values are off by a mean 36%, 42% and 32%, or with signs −33%, −41% and −12%.", "1/ε of rutile, titanates and BaZrO₃ under 50 K, in r²SCAN+rVV10, PBEsol and the LDA: 6 values are off by a mean 32%, 49% and 31%, or with signs −27%, −49% and −2.7% (mark 20%). That misses.", "1/ε between undoped oxides or their axes, in r²SCAN+rVV10, PBEsol and the LDA: 20 changes are off by 23%, 24% and 26% of their mean size (mark 50%); the sign is right in 20, 20 and 20 of 20 (mark 80%). That passes. Scored again afterwards, with each polar cell's own permittivity: 20 changes are off by 24%, 26% and 26% of their mean size; the sign is right in 20, 19 and 20 of 20.", "1/ε with doping or alloying, in rutile, perovskites and MgO, where Al in rutile has only a sign, in r²SCAN+rVV10, PBEsol and the LDA: 7 changes are off by 132%, 122% and 136% of their mean size (mark 50%); the sign is right in 8, 5 and 7 of 10 (mark 80%). That misses. Scored again afterwards, with each polar cell's own permittivity: 7 changes are off by 62%, 72% and 63% of their mean size; the sign is right in 8, 6 and 7 of 10.", "Whether a crystal, alloy or strained film is ferroelectric when cold, in r²SCAN+rVV10, PBEsol and the LDA: it's right in 17, 15 and 17 of 19 (mark 80%). That passes.", "SrTiO₃'s permittivity between ±1 MV/cm at room temperature, from a fit that is probably extrapolated, and which of two directions in rutile a field lowers more, in r²SCAN+rVV10, PBEsol and the LDA: 1 value is off by 39%, 54% and 17%, or with signs 39%, 54% and 17% (mark 30%); the sign is right in 1, 1 and 1 of 1 (mark 100%). That misses.", "Undoped oxides' soft modes at room temperature, in r²SCAN+rVV10, PBEsol and the LDA: 11 values are off by a mean 17%, 27% and 15%, or with signs −14%, −27% and −9% (mark 15%). That misses.", "Undoped oxides' lattice constants at room temperature, in r²SCAN+rVV10, PBEsol and the LDA: 12 values are off by a mean 0.2%, 0.3% and 1.2%, or with signs −0.2%, −0.3% and −1.2% (mark 0.5%). That passes.", "Undoped oxides' optical permittivity, which for the first method is PBEsol's on its structure, in r²SCAN+rVV10, PBEsol and the LDA: 7 values are off by a mean 15%, 16% and 15%, or with signs 15%, 16% and 15% (mark 10%). That misses.", "Undoped oxides' gaps, mostly optical ones, in HSE06, the dielectric-dependent hybrid, r²SCAN+rVV10, PBEsol and the LDA: 18 values are off by a mean 8%, 6%, 29%, 42% and 40%, or with signs −2.6%, 3.0%, −29%, −42% and −40% (mark 10%); 11 changes are off by 38%, 20%, 38%, 48% and 43% of their mean size (mark 50%); the sign is right in 10, 11, 10, 9 and 10 of 11 (mark 80%). That passes.", "A ferroelectric cell's permittivity is that of one frozen domain. So a dopant or strain that makes it more polar can lower it here, and yet raise it at room temperature, by bringing the Curie point nearer. No such permittivity has a check against measurements.", "A finer k-mesh moved a soft mode's force constant by up to 0.1 eV/Å² in rutile, anatase and SrTiO₃, which is about 3% of a permittivity of 100, and 30% of one of 1,000. Equivalent axes can differ by as much. Four cases were repeated whole on finer meshes, which moved their gaps by under 1%.", "In the first 63 repeats in Quantum ESPRESSO, with other potentials, PBEsol's 1/ε differed by a median 3%.", "A doped cell is one arrangement, and not an average over them. So the arrangement, and the cell's shape, can decide the sign of a change, and of a trend with the share.", "The learned potential slightly favours polar forms. Of the first 135 cells that were searched again from another seed, two ended lower, by 1 and 4 meV per formula unit. "], "doubts": ["Some of these results are doubtful; see the notes after them."], "static_permittivity_along_a_b_c": {"r²SCAN+rVV10": [72.4, 72.4, 56.1], "PBEsol": [76.0, 76.0, 57.2], "LDA": [155, 155, 78.0]}, "mean_static_permittivity": {"r²SCAN+rVV10": 67.0, "PBEsol": 69.7, "LDA": 129}, "principal_static_permittivities": {"r²SCAN+rVV10": [45.5, 71.6, 83.9], "PBEsol": [47.2, 74.1, 87.8], "LDA": [70.5, 138, 179]}, "optical_permittivity_along_a_b_c": {"PBEsol on the r²SCAN+rVV10 structure": [5.6, 5.6, 5.48], "PBEsol": [5.63, 5.63, 5.5], "LDA": [5.86, 5.86, 5.71]}, "along b (the most polarisable axis in PBEsol)": {"static_permittivity's_numerical_range": {"r²SCAN+rVV10": [70.6, 74.4], "PBEsol": [74.0, 78.2], "LDA": [147, 164]}, "permittivity_between_fields_of_±1_MV_per_cm": {"r²SCAN+rVV10": 262, "PBEsol": 261, "LDA": 229}, "polarisation_gained_in_each_field_uC_per_cm2": {"r²SCAN+rVV10": [4.75, 41.46], "PBEsol": [4.91, 41.09], "LDA": [7.55, 32.79]}, "energy_stored_in_each_field_J_per_cm3": {"r²SCAN+rVV10": [2.21, 2.79], "PBEsol": [2.26, 2.47], "LDA": [3.2, 2.87]}}, "soft_mode_along_a_b_c_per_cm": {"r²SCAN+rVV10": [160, 160, 75], "PBEsol": [153, 153, 75], "LDA": [76, 76, 129]}, "its_share_of_the_ions'_permittivity": {"r²SCAN+rVV10": [0.32, 0.32, 0.2], "PBEsol": [0.16, 0.16, 0.17], "LDA": [0.15, 0.15, 0.16]}, "the_cell's_lowest_and_highest_optical_vibration_per_cm": {"PBEsol": [75, 895]}, "gap_eV": {"r²SCAN+rVV10": 2.51, "PBEsol": 2.07, "LDA": 1.86, "HSE06": 3.47, "dielectric-dependent hybrid": 3.63}, "dielectric-dependent_hybrid's_share_of_exact_exchange": 0.18, "space_group": {"r²SCAN+rVV10": "Cm, with a polar distortion", "PBEsol": "Cm, with a polar distortion", "LDA": "Cm, with a polar distortion"}, "a_b_c_A": {"r²SCAN+rVV10": [3.996, 3.996, 4.004], "PBEsol": [3.996, 3.996, 4.005], "LDA": [3.959, 3.959, 3.967]}, "angles_deg": {"r²SCAN+rVV10": [90.1, 89.9, 90.1], "PBEsol": [90.1, 89.9, 90.1], "LDA": [90.0, 90.0, 90.0]}, "volume_per_formula_unit_A3": {"r²SCAN+rVV10": 63.96, "PBEsol": 63.95, "LDA": 62.17}, "mean_polar_shift_of_Ta_along_a_b_c_A": {"r²SCAN+rVV10": [-0.065, 0.065, -0.05], "PBEsol": [-0.064, 0.064, -0.051], "LDA": [-0.038, 0.038, -0.037]}, "polarisation_of_the_ions'_shifts_by_formal_charges_uC_per_cm2": {"r²SCAN+rVV10": 20.5, "PBEsol": 20.3, "LDA": 15.1}, "mean_angle_at_the_anions_that_join_octahedra_deg": {"r²SCAN+rVV10": 173.2, "PBEsol": 173.2, "LDA": 174.9}, "what_explains_them_in_r²SCAN+rVV10": {"by_element": {"K": {"mean_bond_A": 2.824, "shortest_bond_A": 2.76, "coordination": 11.9, "largest_shift_A": 0.08, "mean_PBEsol_born_charge_along_a_b_c_e": [1.16, 1.16, 1.16]}, "Nb": {"mean_bond_A": 1.972, "shortest_bond_A": 1.891, "coordination": 5.5, "largest_shift_A": 0.17, "mean_PBEsol_born_charge_along_a_b_c_e": [8.21, 8.21, 8.01]}, "Ta": {"mean_bond_A": 1.99, "shortest_bond_A": 1.936, "coordination": 5.8, "largest_shift_A": 0.1, "mean_PBEsol_born_charge_along_a_b_c_e": [8.64, 8.64, 8.36]}, "O": {"largest_shift_A": 0.01, "mean_PBEsol_born_charge_along_a_b_c_e": [-3.16, -3.16, -3.09]}}, "framework's_bonds": {"ideal": 48, "lost": 0, "new": 0}, "valence_edge": {"over_the_mean_potential_at_the_oxygen_cores_eV": 122.29, "elements'_shares": {"O": 1.0}}, "conduction_edge": {"over_the_mean_potential_at_the_oxygen_cores_eV": 124.8, "elements'_shares": {"Nb": 0.7, "Ta": 0.17, "O": 0.11}}}, "changes": {"from": "perovskite KTaO₃, stress-free", "1000 over the mean static permittivity": {"methods_agree_on_the_sign": "yes"}, "the permittivity between fields of ±1 MV/cm along the most polarisable axis": {"methods_agree_on_the_sign": "yes"}, "the gap, in eV": {"r²SCAN+rVV10": -0.11, "PBEsol": -0.05, "LDA": -0.24, "HSE06": -0.11, "dielectric-dependent hybrid": -0.13, "methods_agree_on_the_sign": "yes"}}, "r²SCAN+rVV10_structure": {"cell_A": [[7.993, -0.005, 0.006], [-0.005, 7.993, -0.006], [0.006, -0.006, 8.009]], "fractional_positions": {"K": "0.9973 0.0027 0.9971; 0.9973 0.0027 0.4971; 0.9974 0.5026 0.9969; 0.9974 0.5026 0.4969; 0.4979 0.0021 0.9972; 0.4979 0.0021 0.4972; 0.4973 0.5027 0.9971; 0.4973 0.5027 0.4971", "Nb": "0.2412 0.2588 0.2409; 0.2412 0.2588 0.7409; 0.2446 0.7588 0.2400; 0.2446 0.7588 0.7400; 0.7412 0.2554 0.2400; 0.7412 0.2554 0.7400", "Ta": "0.7451 0.7549 0.2474; 0.7451 0.7549 0.7474", "O": "0.2536 0.2464 0.0048; 0.0040 0.2470 0.2540; 0.2531 0.9958 0.2540; 0.2536 0.2464 0.5048; 0.0040 0.2470 0.7540; 0.2531 0.9958 0.7540; 0.2521 0.7466 0.0043; 0.0027 0.7469 0.2528; 0.2530 0.4960 0.2540; 0.2521 0.7466 0.5043; 0.0027 0.7469 0.7528; 0.2530 0.4960 0.7540; 0.7534 0.2479 0.0043; 0.5042 0.2469 0.2540; 0.7532 0.9969 0.2528; 0.7534 0.2479 0.5043; 0.5042 0.2469 0.7540; 0.7532 0.9969 0.7528; 0.7525 0.7475 0.0026; 0.5031 0.7468 0.2528; 0.7531 0.4973 0.2528; 0.7525 0.7475 0.5026; 0.5031 0.7468 0.7528; 0.7531 0.4973 0.7528"}}, "notes_on_the_results": {"doubts": ["The functionals differ more than twofold on the static permittivity along b (the most polarisable axis in PBEsol).", "In r²SCAN+rVV10, PBEsol and the LDA a field of 1 MV/cm seems to switch the cell to another polarisation or form, which may even lie slightly lower, so the permittivity between the fields includes that jump, and may not be reversible.", "In r²SCAN+rVV10, PBEsol and the LDA the cell is polar, so its permittivity may be a frozen ferroelectric's, and far from that at room temperature."]}, "run_times": ["a search with the learned potential PET-MAD, 3 runs (20 to 40 atoms): 94 to 347 s each on 16 vCPUs (AMD EPYC).", "PBEsol relaxation in VASP, 5 runs (40 atoms): 211 to 1,055 s each on 32 vCPUs (AMD EPYC, Intel Xeon).", "PBEsol forces on displaced atoms in VASP, 4 runs (40 atoms): 1,719 to 2,259 s each on 32 vCPUs (AMD EPYC, Intel Xeon).", "r²SCAN+rVV10 relaxation in VASP, 4 runs (40 atoms): 1,123 to 2,808 s each on 32 vCPUs (AMD EPYC, Intel Xeon).", "PBEsol permittivity and Born charges by perturbation theory in VASP, 2 runs (40 atoms): 1,457 to 3,027 s each on 32 vCPUs (AMD EPYC, Intel Xeon).", "r²SCAN+rVV10 forces on displaced atoms in VASP, 6 runs (40 atoms): 610 to 1,135 s each on 32 vCPUs (AMD EPYC).", "r²SCAN+rVV10 relaxation under constant forces in VASP, 7 runs (40 atoms): 724 to 1,597 s each on 32 vCPUs (AMD EPYC, Intel Xeon).", "r²SCAN+rVV10 levels on a fine mesh in VASP (40 atoms): 953 s on 32 vCPUs (AMD EPYC).", "PBEsol relaxation under constant forces in VASP, 3 runs (40 atoms): 352 to 1,258 s each on 32 vCPUs (AMD EPYC, Intel Xeon).", "PBEsol levels on a fine mesh in VASP, 2 runs (40 atoms): 356 to 733 s each on 32 vCPUs (AMD EPYC, Intel Xeon).", "LDA relaxation in VASP, 3 runs (40 atoms): 276 to 1,212 s each on 32 vCPUs (AMD EPYC).", "LDA forces on displaced atoms in VASP, 2 runs (40 atoms): 477 to 1,093 s each on 32 vCPUs (AMD EPYC).", "LDA permittivity and Born charges by perturbation theory in VASP (40 atoms): 1,791 s on 32 vCPUs (AMD EPYC).", "LDA relaxation under constant forces in VASP, 2 runs (40 atoms): 416 to 776 s each on 32 vCPUs (Intel Xeon).", "LDA levels on a fine mesh in VASP (40 atoms): 594 s on 32 vCPUs (AMD EPYC).", "HSE06 single point in VASP, 3 runs (20 to 40 atoms): 338 to 2,930 s each on 32 vCPUs (AMD EPYC).", "dielectric-dependent hybrid single point in VASP (40 atoms): 1,564 s on 32 vCPUs (AMD EPYC).", "PBEsol relaxation in VASP, 8 runs (20 atoms): 113 to 534 s each on 16 vCPUs (AMD EPYC, Intel Xeon).", "PBEsol forces on displaced atoms in VASP, 3 runs (20 atoms): 520 to 854 s each on 16 vCPUs (AMD EPYC).", "r²SCAN+rVV10 relaxation in VASP, 3 runs (20 atoms): 527 to 1,376 s each on 16 vCPUs (AMD EPYC, Intel Xeon).", "PBEsol permittivity and Born charges by perturbation theory in VASP, 3 runs (20 atoms): 509 to 769 s each on 16 vCPUs (AMD EPYC).", "r²SCAN+rVV10 forces on displaced atoms in VASP, 4 runs (20 atoms): 503 to 906 s each on 16 vCPUs (AMD EPYC, Intel Xeon).", "LDA relaxation in VASP, 4 runs (20 atoms): 279 to 500 s each on 16 vCPUs (AMD EPYC, Intel Xeon).", "LDA forces on displaced atoms in VASP, 3 runs (20 atoms): 144 to 559 s each on 16 vCPUs (AMD EPYC).", "PBEsol levels on a fine mesh in VASP, 2 runs (20 atoms): 189 to 246 s each on 16 vCPUs (AMD EPYC).", "r²SCAN+rVV10 relaxation under constant forces in VASP, 2 runs (20 atoms): 735 to 1,046 s each on 16 vCPUs (AMD EPYC).", "PBEsol relaxation under constant forces in VASP, 2 runs (20 atoms): 197 to 232 s each on 16 vCPUs (AMD EPYC).", "LDA permittivity and Born charges by perturbation theory in VASP (20 atoms): 540 s on 16 vCPUs (AMD EPYC).", "LDA relaxation under constant forces in VASP, 2 runs (20 atoms): 206 to 483 s each on 16 vCPUs (AMD EPYC)."]}